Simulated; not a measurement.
{"formula": "Co3OF5", "space_group": "P2_1", "property": "magnetic ground state among collinear orders", "method": {"name": "r²SCAN+U (U = 2.3 eV on Co)", "program": "dft", "known_error": "On oxides and halides with a U in our tests, it told rightly whether a magnet has a net moment or is an antiferromagnet in 158 of 184, missed measured ordered moments by 0.3 μB on average, and gave an order to 10 of 11 that really have none. Its competing phases and elements may have used any of our builds. Put on one zero, their energies agreed within 0.13 meV per atom in nine of ten, but about one magnetic run in fifty ended in another state."}, "notes": ["The moments are spins alone, and a site's is that within a sphere whose radius is about 0.4 of its atom's shortest bond.", "A label such as Co1 counts that element's sites, in the structure's order.", "In our tests on five chlorides and bromides, the gap in r²SCAN with a U was up to 1.5 eV too narrow. We have tested no fluoride, whose gap may be several eV too narrow."], "caution": "Some of these results are doubtful; see the notes after them.", "structure": {"cell": {"a": 5.625, "b": 4.624, "c": 7.813, "beta": 92.5}, "sites": [["Co", "2a", 0.0777, -0.0101, 0.331], ["Co", "2a", 0.253, 0.5, 0.9905], ["Co", "2a", 0.3989, 0.9467, 0.6733], ["O", "2a", 0.217, 0.6891, 0.7617], ["F", "2a", 0.046, 0.7853, 0.1023], ["F", "2a", 0.1273, 0.1796, 0.564], ["F", "2a", 0.2898, 0.2907, 0.2295], ["F", "2a", 0.392, 0.77, 0.4302], ["F", "2a", 0.4501, 0.1827, 0.8925]], "relaxed_in": "r²SCAN+U (U = 2.3 eV on Co)", "starting_structure": "a calculated one from the Materials Project"}, "values": {"magnetic_order": "antiferromagnetic", "kind_of_order_is_decided_in_this_method": true, "net_moment_μB_per_formula_unit": 0.0, "site_moments_μB": {"Co1": [2.57, -2.57], "Co2": [2.56, -2.56], "Co3": [2.79, -2.79], "O": [0.36, -0.36], "F2": [0.05, -0.05], "F3": [0.04, -0.04], "F5": [0.04, -0.04]}, "list_of_orders": [{"order": "the ground state's order (spins opposed in none of the Co1–Co2 pairs at 3.06 Å, none of the Co1–Co3 pairs at 3.18 Å, none of the Co2–Co3 pairs at 3.23 Å, all at 3.39 Å, all of the Co1–Co3 pairs at 3.45 Å, all of the Co1–Co2 pairs at 3.70 Å and all of the Co2–Co2 pairs at 3.71 Å)", "energy_meV_per_magnetic_atom": -34}, {"order": "spins opposed in none of the Co1–Co2 pairs at 3.06 Å, all of the Co1–Co3 pairs at 3.18 Å, none of the Co2–Co3 pairs at 3.23 Å, all at 3.39 Å, all of the Co1–Co3 pairs at 3.45 Å, all of the Co1–Co2 pairs at 3.70 Å and all of the Co2–Co2 pairs at 3.71 Å", "energy_meV_per_magnetic_atom": -31}, {"order": "spins opposed in none of the Co1–Co2 pairs at 3.06 Å, none of the Co1–Co3 pairs at 3.18 Å, all of the Co2–Co3 pairs at 3.23 Å, all at 3.39 Å, all of the Co1–Co3 pairs at 3.45 Å, none of the Co1–Co2 pairs at 3.70 Å and none of the Co2–Co2 pairs at 3.71 Å", "energy_meV_per_magnetic_atom": -30}, {"order": "spins opposed in all of the Co1–Co2 pairs at 3.06 Å, none of the Co1–Co3 pairs at 3.18 Å, all of the Co2–Co3 pairs at 3.23 Å, none at 3.39 Å, all of the Co1–Co3 pairs at 3.45 Å, none of the Co1–Co2 pairs at 3.70 Å and all of the Co2–Co2 pairs at 3.71 Å", "energy_meV_per_magnetic_atom": -16.0}, {"order": "parallel spins", "energy_meV_per_magnetic_atom": 0}]}, "ground_state": {"method": "r²SCAN+U", "program": "dft", "energy_above_hull_meV_per_atom": 51}, "notes_on_the_results": {"notes": ["By their coarse meshes of k-points, the list's energies can be several meV off.", "Another structure of this formula, one from the Materials Project in space group Pmn2_1, lies 8 meV per atom below the crystal.", "Spins are parallel out to 3.22 Å, and opposed in all of the Co2–Co3 pairs at 3.36 Å and in all of the Co1–Co3 pairs at 3.41 Å. The spins form alternating (010) layers, 2.3 Å apart.", "This is the lowest state found from 45 collinear starts. The list's distances and energies, per Co, are from rougher runs with fewer k-points, on the structure relaxed from parallel spins. With the two compared states relaxed and with the full k-points, this state lies 58 meV per Co below parallel spins. The list leaves out further states, from −30 up.", "The electrons with a U may settle in several states, and this is the lowest that a search found in this cell."]}}